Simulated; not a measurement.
{"formula": "Rh3PtSn2", "space_group": "Pmc2_1", "property": "Bader charges", "method": {"name": "r²SCAN, with Bader's analysis of the density", "program": "our DFT code", "known_error": "In our tests on over 100 crystals, our DFT code's and VASP's mean charges of an element differed by 0.01 e in the median, and by about 0.3 e at most, in perchlorates, where our DFT code's match a calculation with all the electrons."}, "notes": ["Sites are numbered by element in the order of the structure's list, and are given only where an element's atoms differ by 0.05 e or more.", "A Bader charge is not an oxidation state: in a salt it's usually smaller, and in an alloy it also counts how the atoms share the space.", "Our own script averages the atoms' charges, and gives any maximum of the density on a bond between two like atoms of a non-metal or metalloid to those atoms.", "Electrons between the atoms, as in an electride, count as an atom's unless the density has a maximum there.", "The values leave out spin–orbit coupling."], "values": {"mean_charges_e": {"Rh": -0.41, "Pt": -0.61, "Sn": 0.92}, "charges_of_unlike_sites_e": {"Rh1": -0.38, "Rh2": -0.39, "Rh3": -0.47, "Sn1": 0.96, "Sn2": 0.88}, "mean_basin_volumes_Å3": {"Rh": 16.4, "Pt": 18.2, "Sn": 14.4}}, "structure": {"cell": {"a": 4.282, "b": 8.051, "c": 5.581}, "sites": [["Rh", "2a", 0, 0.0284, 0], ["Rh", "2a", 0, 0.3217, 0.3661], ["Rh", "2b", 0.5, 0.182, 0.7067], ["Pt", "2b", 0.5, 0.4715, 0.0784], ["Sn", "2a", 0, 0.3439, 0.843], ["Sn", "2b", 0.5, 0.1437, 0.2374]], "relaxed_in": "r²SCAN", "starting_structure": "a calculated one from the Alexandria database"}, "ground_state": {"method": "r²SCAN", "program": "our DFT code", "energy_above_hull_meV_per_atom": 15, "magnetic_order": "none"}, "run_times": {"this_property": ["Our DFT code, r²SCAN single point with Bader charges (12 atoms, 490 k-points): 26 s on 16 vCPUs (AMD EPYC)."]}}